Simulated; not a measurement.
{"formula": "PuSnCl5", "space_group": "P2_1/m", "property": "magnetic ground state among collinear orders", "method": {"name": "r²SCAN+rVV10", "program": "dft", "known_error": "On compounds of Ce, Yb and the actinides in our tests, it told rightly whether a magnet has a net moment or is an antiferromagnet in 29 of 41, and gave moments to 30 of 43 that have no magnetic order."}, "notes": ["The moments are spins alone, and a site's is that within a sphere whose radius is about 0.4 of its atom's shortest bond.", "The values with spin–orbit coupling rest on a further run, with no atom moved and the spins started along c. All the others leave it out. A small change in an actinide's spin doesn't show that the coupling matters little.", "A partly filled 5f shell has several states in r²SCAN, and a calculation can end in one that is up to 0.1 eV per atom above the lowest, with another gap and another ranking of the magnetic orders.", "The moments on plutonium are the spins alone, without the orbital moment, which opposes the spin and is usually as large or larger. The real moments on plutonium, and their order, may be quite different, or they may vanish. With five 5f electrons plutonium's real moment is about 1 μB at most, and with six it is zero, so a larger spin here doesn't mean a larger real moment.", "r²SCAN puts the filled 5f levels of plutonium too high and the empty ones too low, so the real gap may be much wider than r²SCAN's, as it was by 1.5 to 2 eV in our tests of three dioxides.", "With spin–orbit coupling a gap in r²SCAN+rVV10 is usually too narrow, so it needn't be nearer the real one than the gap without."], "caution": "Some of these results are doubtful; see the notes after them.", "values": {"magnetic_order": "ferromagnetic", "kind_of_order_is_decided_in_this_method": false, "net_moment_μB_per_formula_unit": 5.0, "magnetisation_T": 0.3, "site_moments_μB": {"Pu": 4.69}, "with_spin_orbit": {"sizes_of_spin_moments_μB": {"Pu": 4.52}, "net_spin_moment_μB_per_formula_unit": 4.85}, "without_it_on_the_same_k_points": {"sizes_of_spin_moments_μB": {"Pu": 4.69}, "net_spin_moment_μB_per_formula_unit": 5.0}, "list_of_orders": [{"order": "spins opposed in none of the Pu–Pu pairs at 4.28 Å, none at 4.56 Å, none at 7.19 Å and all at 8.82 Å", "energy_meV_per_magnetic_atom": -0.3}, {"order": "spins opposed in none of the Pu–Pu pairs at 4.28 Å, none at 4.56 Å, all at 7.19 Å and none at 8.82 Å", "energy_meV_per_magnetic_atom": -0.1}, {"order": "spins opposed in none of the Pu–Pu pairs at 4.28 Å, none at 4.56 Å, all at 7.19 Å and all at 8.82 Å", "energy_meV_per_magnetic_atom": 0.0}, {"order": "parallel spins", "energy_meV_per_magnetic_atom": 0}, {"order": "spins opposed in all of the Pu–Pu pairs at 4.28 Å, half at 4.56 Å, all at 7.19 Å and half at 8.82 Å", "energy_meV_per_magnetic_atom": 3.4}]}, "structure": {"cell": {"a": 7.194, "b": 4.28, "c": 12.416, "beta": 88.66}, "sites": [["Pu", "2e", 0.0647, 0.25, 0.1567], ["Sn", "2e", 0.5704, 0.25, 0.6454], ["Cl", "2e", 0.1502, 0.25, 0.7785], ["Cl", "2e", 0.143, 0.25, 0.3734], ["Cl", "2e", 0.4396, 0.25, 0.1675], ["Cl", "2e", 0.6519, 0.25, 0.4303], ["Cl", "2e", 0.8186, 0.25, 0.9791]], "relaxed_in": "r²SCAN+rVV10", "starting_structure": "a calculated one from the Alexandria database"}, "ground_state": {"method": "r²SCAN+rVV10", "program": "dft", "energy_above_hull_meV_per_atom": 76}, "notes_on_the_results": {"notes": ["By their coarse meshes of k-points, the list's energies can be several meV off.", "The magnetic order is undecided, since the lowest states are too close to rank with confidence. One of them has opposed spins and no net moment, and the values are for another.", "This is the lowest state found from 16 collinear starts. The list's distances and energies, per Pu, are from rougher runs with fewer k-points, on the structure relaxed from parallel spins. With the full k-points, and relaxed only where that promised a gain, the best other state lies within 0.1 meV per Pu of it. In the rougher runs, an opposed order at +3.5 meV per Pu has a gap in r²SCAN+rVV10 that is 0.07 eV wider than parallel spins'. The list leaves out further states, from +1.5 up."]}}